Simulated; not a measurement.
{"formula": "Cs2NaLaBr6", "space_group": "Fm-3m", "property": "lattice thermal conductivity", "of": {"temperature_K": 300}, "method": {"name": "harmonic phonons by finite displacements in r²SCAN+rVV10", "program": "Our DFT code for the forces and phonopy 4.13 for the interpolation, with our own scripts for the force constants and sums", "known_error": "In our tests of r²SCAN, 11 of 136 crystals with a measured structure had an imaginary mode, and in 7 crystals whose lowest mode was at 20i to 73i cm⁻¹, VASP's lay within 9 cm⁻¹ of it."}, "notes": ["The remaining notes are on the crystal's structure and ground state.", "The gap of a halide in r²SCAN+rVV10 is typically 25 to 35% too narrow, by our tests."], "caution": "Some of these results are doubtful; see the notes after them.", "values": {"conductivity_W_per_m_K": null}, "structure": {"cell": {"a": 11.466}, "sites": [["Cs", "8c", 0.25, 0.25, 0.25], ["Na", "4a", 0, 0, 0], ["La", "4b", 0.5, 0.5, 0.5], ["Br", "24e", 0.2471, 0, 0]], "relaxed_in": "r²SCAN+rVV10", "starting_structure": "a calculated one from the Materials Project"}, "ground_state": {"method": "r²SCAN+rVV10", "program": "our DFT code", "energy_above_hull_meV_per_atom": 24, "magnetic_order": "none"}, "notes_on_the_results": {"notes": ["No conductivity was calculated, since the Boltzmann equation needs every phonon to be real.", "There are imaginary modes at 3 of the 6 wavevectors that were calculated. The lowest calculated mode is 25i cm⁻¹ at Γ. It has 100% of its kinetic energy on Br. Br moves furthest. So the crystal would distort at 0 K, unless zero-point motion prevents it. Heat can make such a structure stable, which harmonic phonons can't show."]}, "run_times": {"this_property": ["Our DFT code, r²SCAN+rVV10 single point, 5 runs (10 atoms, 32 k-points): 9 to 16 s each on 4 vCPUs (AMD EPYC), summing to 72 s.", "Our DFT code, r²SCAN+rVV10 single point, 20 runs: from 10 s to 27 s (both of those: 20 atoms, 16 k-points) on 16 vCPUs, summing to 5.8 min.", "Our DFT code, r²SCAN DFPT permittivity and Born charges with their ground state (10 atoms, 3×3×3 k-mesh, further k-points of its own for the field's response): 17 s on 4 vCPUs (AMD EPYC).", "phonopy, phonon spectrum and thermal properties from given force constants (10 atoms): 2 s on 4 vCPUs (AMD EPYC).", "phonopy, phonon density of states from given force constants (10 atoms): 3 s on 4 vCPUs (AMD EPYC).", "Together these used 99 vCPU-minutes."]}}